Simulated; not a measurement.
{"molecule": "Ir(acac)(C2H4)", "what": "How (acetylacetonato)(ethylene)iridium ionises, takes up an electron and breaks into ions, in the gas", "formula": "C7H11IrO2", "ligands": {"acac": "acetylacetonato", "C2H4": "ethylene"}, "about": "Each species is calculated as one molecule in vacuum, in its lowest form found. Molecules are chosen to fill series, and some have never been made.", "series": ["The ions of M(acac)(C2H4), in the gas", "The ions of Ir(C2H4)X, in the gas", "The ions of Ir(acac)L (L neutral), in the gas", "The ions of Ir(acac)(C2H4)ₙ, in the gas", "Ions by the loss of acac from M(acac)(C2H4), in the gas", "Ions by the loss of X from Ir(C2H4)X, in the gas", "Ions by the loss of acac from Ir(acac)L (L neutral), in the gas", "Ions by the loss of acac from Ir(acac)(C2H4)ₙ, in the gas", "Ions by the loss of C2H4 from M(acac)(C2H4), in the gas", "Ions by the loss of C2H4 from Ir(C2H4)X, in the gas", "Ions by the loss of L from Ir(acac)L (L neutral), in the gas"], "method": {"program": "PySCF 2.15.1, with density fitting. Our own code converges most of its orbitals, by direct minimisation, moves the atoms, and does some of its sums in a faster order.", "structures": "Relaxed in ωB97X-D3(BJ) and def2-TZVP (def2-SVP on C and H past 12 atoms), with core potentials beyond Kr, and with diffuse s and p functions for an anion. Differences of its forces gave the harmonic vibrations. Hirshfeld's charges and spins rest on spherical, spin-restricted Hartree–Fock atoms in their ground configurations, with fractional fillings.", "search": "A neutral's shapes, conformers and spins were searched with the learned potential OrbMol-v2, and then with DFT. Each ion was relaxed in its likely spins, first in def2-SVP, from the neutral's structure, from forms that the potential proposed and, with up to 8 atoms, from stretched and bent ones. It's the lowest form that any start reached, even if its bonds changed. Other isomers weren't searched for, and may lie lower.", "energies": "Differences of single points on those structures, with all electrons and scalar relativity (X2C), in x2c-TZVPPall with diffuse s, p and d functions (on H, x2c-TZVPall with a diffuse s). Each electronic state is the lowest found in ωB97X-D3(BJ), and the other methods start from it. Open shells are unrestricted, and so is a singlet where that was found to lower it. The main method is ωB97M-V, whose VV10 term is added after convergence, and B2GP-PLYP is a double hybrid. Each species has the spin that is lowest in ωB97M-V, unless all three other functionals put another lower. PBE0, and r²SCAN more so, tend to spread a hole or an extra electron too widely, which makes such ions too stable. An anion counts only if it holds its electron, in ωB97M-V and at its own structure, since the energy of one that doesn't depends on the basis.", "shared_terms": "Every method's value includes the same spin–orbit shift, from two-component X2C with Boettger's screening, in a split-valence basis, with 30% exact and 70% non-collinear Slater exchange, whose spin part is scaled where a transition metal's spin would otherwise change. In tests that scaling itself lowered a state by up to 0.14 eV (2% of an ionisation energy), and which states had it isn't recorded. The shift can also miss much of a degenerate level's lowering, which matters most in small radicals of heavy metals. Adiabatic values and thresholds are for 0 K, with the same unscaled zero-point energies. Vertical ones have none. An affinity is positive where the anion lies below the neutral.", "neutrals_whose_search_was_refined_in_PBE0-D3(BJ)_in_dft": ["Ir(acac)(C2H4)", "acac", "Ir(acac)", "C2H4"]}, "checks_against_measurements": ["On 24 measured vertical ionisation energies of transition metals' compounds (d⁰ and d¹⁰ halides and oxides, metallocenes and two carbonyls), ωB97M-V is off by a mean of 0.22 eV (2.3%), which passes the limit of 5% that was set beforehand, as do its trends. It had no case like this one, so this counts as unchecked.", "On 23 measured adiabatic ionisation energies of transition metals' compounds (small oxides, carbonyls, Cp compounds and three monofluorides), ωB97M-V is off by a mean of 0.22 eV (2.9%), which passes the limit of 5% that was set beforehand, as do its trends. It had no case like this one, so this counts as unchecked.", "On 36 measured adiabatic electron affinities of transition metals' compounds (mostly oxides and carbonyls, with only two halides), ωB97M-V is off by a mean of 0.20 eV (9.8%), which passes the limit of 12% that was set beforehand, as do its trends. It had no case like this one, so this counts as unchecked.", "On 14 measured vertical detachment energies (two thirds of them of metal halides' closed-shell anions), ωB97M-V is off by a mean of 0.13 eV (2.7%), but that is too few to judge. It gave no value for 1 more. Its mean signed error is -2.0%, and its largest is 0.22 eV. Its differences between related molecules are 17% off, and 5 of the 5 that are clearly not zero have the right sign. The other methods' mean errors are PBE0-D3(BJ) 11.1% on 14, r²SCAN-D4 15.0% on 14, B2GP-PLYP-D3(BJ) 5.4% on 14, CCSD(T) 1.2% on 14.", "On 16 measured thresholds of dissociative ionisation (of halomethanes, three hydrides and three carbonyls), ωB97M-V is off by a mean of 0.25 eV (2.1%), which passes the limit of 3% that was set beforehand, as do its trends. It had no case like this one, so this counts as unchecked.", "Vertical affinities and the other thresholds have no check of their own."], "check_of_the_search": "120 of these molecules, of up to 25 atoms, were drawn at random and calculated again from other starts, with twice the search. Of 63 main-group ones, 59 kept their ionisation energies and adiabatic affinity within 0.05 eV (about 0.5% of an ionisation energy), and in 1 a value changed by over 0.2 eV or only one search found the ion. Of 57 with a transition metal, 54 kept their ionisation energies and adiabatic affinity within 0.05 eV (about 0.5% of an ionisation energy), and in none a value changed by over 0.2 eV or only one search found the ion.", "check_in_a_second_code": "Psi4 1.11 repeated ωB97M-V's single points for 56 small molecules drawn at random, from its own first guess and with no search for the electronic state. Of 99 adiabatic ionisation energies and affinities, 88 agree within 0.02 eV (about 0.2% of an ionisation energy, or 1% of an affinity), and 9 differ by over 0.1 eV. In 8 of those Psi4's total energies are the higher, as they would be if it stopped in a higher state. The median difference is 0.3 meV. ", "doubts": ["Some of these results are doubtful; see the notes after them."], "ionisation": {"vertical_ionisation_energy": {"eV": {"ωB97M-V": 6.89, "PBE0-D3(BJ)": 6.84, "r²SCAN-D4": 6.82, "B2GP-PLYP-D3(BJ)": 7.05}, "agreement": "They agree on its sign, and span 0.23 eV (3% of ωB97M-V's).", "of_which_eV": {"spin–orbit": -0.19}}, "adiabatic_ionisation_energy": {"eV": {"ωB97M-V": 6.79, "PBE0-D3(BJ)": 6.77, "r²SCAN-D4": 6.77, "B2GP-PLYP-D3(BJ)": 6.96}, "agreement": "They agree on its sign, and span 0.19 eV (3% of ωB97M-V's).", "of_which_eV": {"zero-point": 0.01, "spin–orbit": -0.2}}, "the_ion's_relaxation_from_the_neutral's_structure_in_ωB97M-V_eV": -0.1, "the_orbital_that_is_emptied_in_ωB97M-V": {"percent_on": {"Ir 5d": 81, "Ir 6s": 13}, "rms_radius_Å": 1.3, "without_that_electron_it_is_a": "doublet"}}, "attachment": {"vertical_electron_affinity": {"eV": {"ωB97M-V": 0.34, "PBE0-D3(BJ)": 0.51, "r²SCAN-D4": 0.69, "B2GP-PLYP-D3(BJ)": 0.64}, "agreement": "They agree on its sign, and span 0.35 eV (103% of ωB97M-V's).", "of_which_eV": {"spin–orbit": -0.07}}, "adiabatic_electron_affinity": {"eV": {"ωB97M-V": 1.24, "PBE0-D3(BJ)": 1.17, "r²SCAN-D4": 1.21, "B2GP-PLYP-D3(BJ)": 1.17}, "agreement": "They agree on its sign, and span 0.07 eV (6% of ωB97M-V's).", "of_which_eV": {"zero-point": 0.11, "spin–orbit": 0.15}}, "anion's_vertical_detachment_energy": {"eV": {"ωB97M-V": 1.77, "PBE0-D3(BJ)": 1.77, "r²SCAN-D4": 1.84, "B2GP-PLYP-D3(BJ)": 1.92}, "agreement": "They agree on its sign, and span 0.15 eV (8% of ωB97M-V's).", "of_which_eV": {"spin–orbit": -0.07}}, "the_ion's_relaxation_from_the_neutral's_structure_in_ωB97M-V_eV": -0.58, "the_extra_electron's_orbital_in_the_relaxed_anion_in_ωB97M-V": {"percent_on": {"Ir 5d": 74, "Ir 6s": 16, "C 2p": 6}, "rms_radius_Å": 1.4, "without_that_electron_it_is_a": "triplet"}}, "breaking": {"a_threshold_is": "The least energy that an electron has to bring, for two parts at rest in their lowest forms. An ion can appear later than that, since no barrier or rate of breaking is calculated, and attachment happens only at the molecule's resonances, which aren't calculated either. A negative threshold means that the step gives out energy. To break a bond into neutrals or an ion pair, an electron usually has to excite the molecule first, which can take several eV more than the energy given. Only the breaks that are listed were calculated, and another, such as one within a ligand or the loss of H2 or HX, may need less.", "breaks": [{"parts": [{"species": "Ir(C2H4)", "name": "(ethylene)iridium", "spins": {"Ir(C2H4)": "doublet", "Ir(C2H4)⁺": "triplet", "Ir(C2H4)⁻": "singlet"}, "in_ωB97M-V_eV": {"adiabatic ionisation energy": 7.45, "adiabatic electron affinity": 0.48}}, {"species": "acac", "name": "the neutral radical of the acetylacetonato ligand", "spins": {"acac": "doublet", "acac⁺": "singlet", "acac⁻": "singlet"}, "in_ωB97M-V_eV": {"adiabatic ionisation energy, to acac⁺ (rearranged)": 8.28, "adiabatic electron affinity": 2.71}, "notes": ["acac⁺ has 1 new O–C contact at a bonding distance (1.54 Å).", "In the search's def2-SVP, the lowest form with the neutral's bonds is a triplet 1.3 eV higher, which may not be a minimum."]}], "thresholds": [{"bond dissociation energy at 0 K": "Ir(acac)(C2H4) → Ir(C2H4) + acac", "eV": {"ωB97M-V": 3.66, "PBE0-D3(BJ)": 3.69, "r²SCAN-D4": 3.82, "B2GP-PLYP-D3(BJ)": 3.79}, "agreement": "They agree on its sign, and span 0.16 eV (4% of ωB97M-V's).", "of_which_eV": {"zero-point": -0.15, "spin–orbit": -0.11}}, {"dissociative ionisation": "e⁻ + Ir(acac)(C2H4) → Ir(C2H4)⁺ + acac + 2 e⁻", "eV": {"ωB97M-V": 11.11, "PBE0-D3(BJ)": 11.17, "r²SCAN-D4": 11.38, "B2GP-PLYP-D3(BJ)": 11.44}, "agreement": "They agree on its sign, and span 0.33 eV (3% of ωB97M-V's).", "of_which_eV": {"zero-point": -0.14, "spin–orbit": -0.17}, "dissociation_energy_of_Ir(acac)(C2H4)⁺_into_these_in_ωB97M-V_eV": 4.32}, {"dissociative ionisation": "e⁻ + Ir(acac)(C2H4) → Ir(C2H4) + acac⁺ (rearranged) + 2 e⁻", "eV": {"ωB97M-V": 11.95, "PBE0-D3(BJ)": 12.06, "r²SCAN-D4": 12.24, "B2GP-PLYP-D3(BJ)": 12.11}, "agreement": "They agree on its sign, and span 0.29 eV (2% of ωB97M-V's).", "of_which_eV": {"zero-point": -0.12, "spin–orbit": -0.11}, "dissociation_energy_of_Ir(acac)(C2H4)⁺_into_these_in_ωB97M-V_eV": 5.16}, {"dissociative attachment": "e⁻ + Ir(acac)(C2H4) → Ir(C2H4)⁻ + acac", "eV": {"ωB97M-V": 3.18, "PBE0-D3(BJ)": 3.05, "r²SCAN-D4": 3.06, "B2GP-PLYP-D3(BJ)": 3.34}, "agreement": "They agree on its sign, and span 0.29 eV (9% of ωB97M-V's).", "of_which_eV": {"zero-point": -0.19, "spin–orbit": 0.06}, "dissociation_energy_of_Ir(acac)(C2H4)⁻_into_these_in_ωB97M-V_eV": 4.42}, {"dissociative attachment": "e⁻ + Ir(acac)(C2H4) → Ir(C2H4) + acac⁻", "eV": {"ωB97M-V": 0.95, "PBE0-D3(BJ)": 1.0, "r²SCAN-D4": 1.12, "B2GP-PLYP-D3(BJ)": 0.98}, "agreement": "They agree on its sign, and span 0.17 eV (18% of ωB97M-V's).", "of_which_eV": {"zero-point": -0.14, "spin–orbit": -0.11}, "dissociation_energy_of_Ir(acac)(C2H4)⁻_into_these_in_ωB97M-V_eV": 2.19}, {"ion pair": "e⁻ + Ir(acac)(C2H4) → Ir(C2H4)⁺ + acac⁻ + e⁻", "eV": {"ωB97M-V": 8.4, "PBE0-D3(BJ)": 8.48, "r²SCAN-D4": 8.67, "B2GP-PLYP-D3(BJ)": 8.63}, "agreement": "They agree on its sign, and span 0.27 eV (3% of ωB97M-V's).", "of_which_eV": {"zero-point": -0.13, "spin–orbit": -0.17}}]}, {"parts": [{"species": "Ir(acac)", "name": "(acetylacetonato)iridium", "spins": {"Ir(acac)": "singlet", "Ir(acac)⁺": "doublet", "Ir(acac)⁻": "quartet"}, "in_ωB97M-V_eV": {"adiabatic ionisation energy": 6.74, "adiabatic electron affinity": 0.72}}, {"species": "C2H4", "name": "ethylene", "spins": {"C2H4": "singlet", "C2H4⁺": "doublet"}, "in_ωB97M-V_eV": {"adiabatic ionisation energy": 10.23}, "notes": ["No form of C2H4⁻ was found that holds its electron and lies less than 1 eV above C2H4, in ωB97X-D3(BJ) and without zero-point energy."]}], "thresholds": [{"bond dissociation energy at 0 K": "Ir(acac)(C2H4) → Ir(acac) + C2H4", "eV": {"ωB97M-V": 2.47, "PBE0-D3(BJ)": 2.59, "r²SCAN-D4": 2.6, "B2GP-PLYP-D3(BJ)": 2.58}, "agreement": "They agree on its sign, and span 0.13 eV (5% of ωB97M-V's).", "of_which_eV": {"zero-point": -0.09, "spin–orbit": -0.06}}, {"dissociative ionisation": "e⁻ + Ir(acac)(C2H4) → Ir(acac)⁺ + C2H4 + 2 e⁻", "eV": {"ωB97M-V": 9.21, "PBE0-D3(BJ)": 9.37, "r²SCAN-D4": 9.46, "B2GP-PLYP-D3(BJ)": 9.52}, "agreement": "They agree on its sign, and span 0.31 eV (3% of ωB97M-V's).", "of_which_eV": {"zero-point": -0.09, "spin–orbit": -0.24}, "dissociation_energy_of_Ir(acac)(C2H4)⁺_into_these_in_ωB97M-V_eV": 2.42}, {"dissociative ionisation": "e⁻ + Ir(acac)(C2H4) → Ir(acac) + C2H4⁺ + 2 e⁻", "eV": {"ωB97M-V": 12.7, "PBE0-D3(BJ)": 12.8, "r²SCAN-D4": 12.77, "B2GP-PLYP-D3(BJ)": 12.86}, "agreement": "They agree on its sign, and span 0.16 eV (1% of ωB97M-V's).", "of_which_eV": {"zero-point": -0.15, "spin–orbit": -0.06}, "dissociation_energy_of_Ir(acac)(C2H4)⁺_into_these_in_ωB97M-V_eV": 5.91}, {"dissociative attachment": "e⁻ + Ir(acac)(C2H4) → Ir(acac)⁻ + C2H4", "eV": {"ωB97M-V": 1.74, "PBE0-D3(BJ)": 1.93, "r²SCAN-D4": 1.87, "B2GP-PLYP-D3(BJ)": 1.95}, "agreement": "They agree on its sign, and span 0.21 eV (12% of ωB97M-V's).", "of_which_eV": {"zero-point": -0.18, "spin–orbit": -0.13}, "dissociation_energy_of_Ir(acac)(C2H4)⁻_into_these_in_ωB97M-V_eV": 2.98}, {"ion pair": "e⁻ + Ir(acac)(C2H4) → Ir(acac)⁻ + C2H4⁺ + e⁻", "eV": {"ωB97M-V": 11.98, "PBE0-D3(BJ)": 12.14, "r²SCAN-D4": 12.03, "B2GP-PLYP-D3(BJ)": 12.22}, "agreement": "They agree on its sign, and span 0.24 eV (2% of ωB97M-V's).", "of_which_eV": {"zero-point": -0.24, "spin–orbit": -0.13}}]}], "notes": ["In ωB97M-V the lowest dissociative ionisation here is e⁻ + Ir(acac)(C2H4) → Ir(acac)⁺ + C2H4 + 2 e⁻, at 9.21 eV. It's the lowest in the other methods too.", "In ωB97M-V the lowest dissociative attachment here is e⁻ + Ir(acac)(C2H4) → Ir(C2H4) + acac⁻, at 0.95 eV. It's the lowest in the other methods too."]}, "structures": [{"species": "Ir(acac)(C2H4)", "spin": "singlet", "in_ωB97X-D3(BJ)": {"parts": [{"part": "Ir", "count": 1, "Hirshfeld_charge_e": 0.18}, {"part": "acac", "count": 1, "distances_Å": {"Ir–O": [1.945, 2.036]}, "Hirshfeld_charge_e": -0.07}, {"part": "C2H4", "count": 1, "distances_Å": {"Ir–C": [2.081, 2.081]}, "Hirshfeld_charge_e": -0.11}], "angles_degrees": {"C2H4–Ir–O": [91, 175], "O–Ir–O": [94]}, "zero_point_energy_eV": 4.589, "atoms_Å": "Ir 0.000 0.000 0.000; C -0.126 -4.214 0.114; C 0.369 -2.819 0.399; O -0.345 -1.908 -0.151; C 1.506 -2.628 1.197; C 2.080 -1.392 1.542; C 3.309 -1.354 2.415; O 1.644 -0.251 1.174; H -0.113 -4.388 -0.973; H 0.485 -4.978 0.612; H -1.171 -4.305 0.450; H 1.988 -3.525 1.585; H 4.115 -0.833 1.875; H 3.650 -2.355 2.706; H 3.087 -0.765 3.318; C -1.964 0.432 -0.535; C -1.143 0.378 -1.697; H -2.307 1.405 -0.156; H -2.643 -0.397 -0.302; H -0.858 1.310 -2.206; H -1.188 -0.492 -2.363"}}, {"species": "Ir(acac)(C2H4)⁺", "spin": "doublet", "⟨S²⟩_in_ωB97M-V": 0.75, "spins_relaxed": ["doublet", "quartet"], "starts_relaxed": {"by the learned potential": 32, "by DFT": 3}, "in_ωB97X-D3(BJ)": {"parts": [{"part": "Ir", "count": 1, "Hirshfeld_charge_e": 0.58, "Hirshfeld_spin": 0.95}, {"part": "acac", "count": 1, "distances_Å": {"Ir–O": [1.937, 1.982]}, "Hirshfeld_charge_e": 0.22, "Hirshfeld_spin": 0.02}, {"part": "C2H4", "count": 1, "distances_Å": {"Ir–C": [2.142, 2.142]}, "Hirshfeld_charge_e": 0.2, "Hirshfeld_spin": 0.03}], "angles_degrees": {"C2H4–Ir–O": [89, 176], "O–Ir–O": [95]}, "zero_point_energy_eV": 4.604, "atoms_Å": "Ir 0.000 0.000 0.000; C -0.183 -4.194 0.095; C 0.335 -2.818 0.390; O -0.387 -1.890 -0.172; C 1.466 -2.628 1.180; C 2.051 -1.397 1.527; C 3.270 -1.337 2.391; O 1.598 -0.254 1.144; H -0.184 -4.356 -0.994; H 0.425 -4.968 0.578; H -1.224 -4.273 0.443; H 1.945 -3.527 1.567; H 4.066 -0.799 1.853; H 3.625 -2.334 2.678; H 3.038 -0.753 3.296; C -2.014 0.435 -0.585; C -1.204 0.376 -1.731; H -2.318 1.406 -0.175; H -2.644 -0.420 -0.317; H -0.875 1.302 -2.219; H -1.203 -0.524 -2.355"}}, {"species": "Ir(acac)(C2H4)⁻", "spin": "doublet", "⟨S²⟩_in_ωB97M-V": 0.75, "spins_relaxed": ["doublet", "quartet"], "starts_relaxed": {"by the learned potential": 28, "by DFT": 4}, "in_ωB97X-D3(BJ)": {"parts": [{"part": "Ir", "count": 1, "Hirshfeld_charge_e": -0.02, "Hirshfeld_spin": 0.97}, {"part": "acac", "count": 1, "distances_Å": {"Ir–O": [2.22, 2.22]}, "Hirshfeld_charge_e": -0.52, "Hirshfeld_spin": 0.03}, {"part": "C2H4", "count": 1, "distances_Å": {"Ir–C": [2.03, 2.031]}, "Hirshfeld_charge_e": -0.46, "Hirshfeld_spin": 0.0}], "angles_degrees": {"C2H4–Ir–O": [139], "O–Ir–O": [82]}, "zero_point_energy_eV": 4.481, "atoms_Å": "Ir 0.000 0.000 0.000; C 0.141 -4.159 1.808; C 0.629 -2.764 1.430; O -0.190 -2.070 0.780; C 1.932 -2.386 1.829; C 2.525 -1.129 1.558; C 3.944 -0.884 2.060; O 2.003 -0.169 0.942; H -0.136 -4.701 0.890; H 0.894 -4.740 2.361; H -0.768 -4.065 2.422; H 2.523 -3.115 2.387; H 4.592 -0.655 1.200; H 4.359 -1.743 2.609; H 3.942 0.001 2.716; C -0.444 1.719 -0.986; C -1.601 0.808 -0.953; H 0.062 1.898 -1.951; H -0.494 2.648 -0.392; H -1.922 0.336 -1.898; H -2.476 1.083 -0.337"}}], "notes_on_the_results": {"doubts": ["The triplet of Ir(C2H4)⁻ lies too close to its singlet to be sure of its spin.", "In ωB97M-V, Ir(C2H4)⁻ is a mixture of spins (⟨S²⟩ is 0.20, against 0.00 for a pure singlet), and no energy is corrected for that.", "The doublet of Ir(acac)⁻ lies too close to its quartet to be sure of its spin."]}, "run_times": ["ωB97X-D3(BJ) relaxations of a neutral species, with its vibrations, and its single points in four functionals and with spin–orbit coupling, and its ions at that structure, its Hartree–Fock orbitals and its dipole in small fields, in PySCF (21 atoms): 1,447 s on 16 vCPUs (AMD EPYC).", "search over the ions' shapes, conformers and spins, with the learned potential OrbMol-v2, 5 runs (6 to 21 atoms): 25 to 151 s each on 4 vCPUs (AMD EPYC, Intel Xeon).", "ωB97X-D3(BJ) relaxations of a cation, with its vibrations, and its single points in four functionals and with spin–orbit coupling, in PySCF (21 atoms): 1,325 s on 16 vCPUs (AMD EPYC).", "ωB97X-D3(BJ) relaxations of an anion, with its vibrations, and its single points in four functionals and with spin–orbit coupling, in PySCF (21 atoms): 2,626 s on 16 vCPUs (Intel Xeon).", "search over shapes, conformers and spins, with the learned potential OrbMol-v2 (7 atoms): 26 s on 4 vCPUs (AMD EPYC).", "ωB97X-D3(BJ) relaxations of a neutral species, with its vibrations, and its single points in four functionals and with spin–orbit coupling, and its ions at that structure, its Hartree–Fock orbitals and its dipole in small fields, in PySCF, 2 runs (6 to 7 atoms): 58 to 1,186 s each on 4 vCPUs (AMD EPYC).", "ωB97X-D3(BJ) relaxations of a cation, with its vibrations, and its single points in four functionals and with spin–orbit coupling, in PySCF, 2 runs (6 to 7 atoms): 63 to 849 s each on 4 vCPUs (AMD EPYC).", "ωB97X-D3(BJ) relaxations of an anion, with its vibrations, and its single points in four functionals and with spin–orbit coupling, in PySCF (7 atoms): 897 s on 4 vCPUs (AMD EPYC).", "ωB97X-D3(BJ) relaxations of a neutral species, with its vibrations, and its single points in four functionals and with spin–orbit coupling, and its ions at that structure, its Hartree–Fock orbitals and its dipole in small fields, in PySCF, 2 runs (14 to 15 atoms): 653 to 1,564 s each on 8 vCPUs (AMD EPYC).", "ωB97X-D3(BJ) relaxations of a cation, with its vibrations, and its single points in four functionals and with spin–orbit coupling, in PySCF, 2 runs (14 to 15 atoms): 431 to 1,464 s each on 8 vCPUs (AMD EPYC).", "ωB97X-D3(BJ) relaxations of an anion, with its vibrations, and its single points in four functionals and with spin–orbit coupling, in PySCF, 2 runs (14 to 15 atoms): 517 to 3,616 s each on 8 vCPUs (AMD EPYC, Intel Xeon).", "ωB97X-D3(BJ) relaxations of an anion, in PySCF (6 atoms): 246 s on 4 vCPUs (Intel Xeon)."]}